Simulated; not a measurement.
{"formula": "Ca3AuO", "space_group": "Pm-3m", "property": "relaxed structure and formation energy", "method": {"name": "r²SCAN", "program": "our DFT code", "known_error": "On compounds other than oxides and halides in our tests, it missed measured formation enthalpies by 0.06 eV per atom and volumes by 1.6% on average. Its competing phases and elements may have used any of our builds. Put on one zero, their energies agreed within 0.13 meV per atom in nine of ten, but about one magnetic run in fifty ended in another state."}, "notes": ["A learned potential took the relaxation's first steps, and DFT finished it. No distortion of lower symmetry was looked for, except any that an order of spins or orbitals brings, so the crystal may be unstable against one.", "The values with spin–orbit coupling rest on a further run, with no atom moved. All the others leave it out. In our tests on six compounds, our DFT code and VASP differed by 0.01 eV per atom on average in the coupling's effect on the formation energy.", "The hull is built from a list of measured and predicted phases of these elements, in the same method. Most of those were relaxed by a learned potential and then loosely by DFT, which in a few left the potential's cell as it was.", "In our tests the cohesive energies of 22 transition metals missed by 0.4 eV per atom on average, and a compound carries its elements' errors in proportion.", "The states at the Fermi level are averaged over about 0.1 eV.", "The formation energy is relative to fcc Ca, fcc Au and O₂ molecules.", "Our list of phases has no other structure of this formula, so none was compared."], "structure": {"cell": {"a": 4.742}, "sites": [["Ca", "3c", 0, 0.5, 0.5], ["Au", "1a", 0, 0, 0], ["O", "1b", 0.5, 0.5, 0.5]], "relaxed_in": "r²SCAN", "before_relaxation": {"source": "a calculated one from the Alexandria database", "space_group": "Pm-3m", "cell": {"a": 4.788}, "sites": [["Ca", "3c", 0, 0.5, 0.5], ["Au", "1a", 0, 0, 0], ["O", "1b", 0.5, 0.5, 0.5]]}}, "values": {"formation_energy_eV_per_atom": -1.596, "energy_above_hull_meV_per_atom": 79, "cohesive_energy_eV_per_atom": 4.1, "band_gap_eV": 0.0, "states_at_fermi_level_per_eV_per_atom": 0.36, "unenhanced_sommerfeld_coefficient_mJ_per_K2_per_mol_of_atoms": 0.86, "density_g_per_cm3": 5.19, "volume_Å3_per_atom": 21.33, "magnetic_order": "none", "formation_energy_with_spin_orbit_eV_per_atom": -1.613, "band_gap_with_spin_orbit_eV": 0.0, "states_at_fermi_level_with_spin_orbit_per_eV_per_atom": 0.36, "dimensions_of_bonding": 3, "is_polar": false, "nearest_neighbours_Å": {"Ca–O": 2.37, "Ca–Au": 3.35}, "neighbours": {"Ca": "2 O at 2.37 Å (180° apart), 8 Ca at 3.35 Å and 4 Au at 3.35 Å", "Au": "12 Ca at 3.35 Å [cuboctahedron]", "O": "6 Ca at 2.37 Å [OCa₆ octahedron]"}, "lowest_mixture_of_other_formulas": [{"formula": "CaO", "space_group": "Fm-3m", "share_of_atoms": 0.4, "formation_energy_eV_per_atom": -3.219, "structure_is_from": "the Materials Project"}, {"formula": "Ca5Au3", "space_group": "I4/mcm", "share_of_atoms": 0.32, "formation_energy_eV_per_atom": -0.71, "structure_is_from": "the Materials Project"}, {"formula": "Ca5Au2", "space_group": "C2/c", "share_of_atoms": 0.28, "formation_energy_eV_per_atom": -0.573, "structure_is_from": "the Materials Project"}], "energy_above_that_mixture_meV_per_atom": 79}, "notes_on_the_results": {"notes": ["No moments survive from a start with parallel spins. The first, coarse run had moments, which died in the relaxation."]}, "run_times": {"relaxation_and_ground_state": ["The learned potential PET-MAD, first guess at the structure, which DFT may not use (5 atoms): 9 s on 4 vCPUs (AMD EPYC).", "Our DFT code, r²SCAN single point, 4 runs (5 atoms): from 4 s (5×5×5 k-mesh, spin-polarised) to 7 s (500 k-points, spin-polarised, light settings) on 4 vCPUs, summing to 23 s.", "Our DFT code, r²SCAN relaxation, 2 runs (5 atoms, 500 k-points, spin-polarised, 4 steps): 9 to 12 s each on 4 vCPUs.", "Our DFT code, r²SCAN single point with band energies (5 atoms, 500 k-points, bands at 85 k-points): 9 s on 4 vCPUs (Intel Xeon).", "Our DFT code, r²SCAN single point with density of states (5 atoms, 256 k-points, 2,048-point k-mesh for the density of states): 8 s on 4 vCPUs (AMD EPYC).", "Our DFT code, r²SCAN+SOC single point with density of states (5 atoms, 256 k-points, 2,048-point k-mesh for the density of states): 8 s on 16 vCPUs (AMD EPYC).", "Together these used 6.8 vCPU-minutes."]}}